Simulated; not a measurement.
{"formula": "Rb3CuHg2Cl8", "space_group": "P-3m1", "property": "refractive index and optical absorption", "method": {"name": "r²SCAN+rVV10 by independent particles, moved to HSE06's gap, without excitons, local fields, phonons or spin–orbit coupling", "program": "dft", "known_error": "In our tests on 54 crystals with direct gaps over 1.2 eV, it missed the refractive index measured below the gap by 3% on average, while Abbe numbers were about a quarter too high, and absorption near the edge was often only half the measured."}, "notes": ["The onsets share the error of HSE06's gap. In our tests on 80 compounds of Cu or Ag, HSE06 missed the measured gap by 0.35 eV on average, and was usually too narrow.", "The remaining notes are on the crystal's structure and ground state.", "r²SCAN binds monovalent Cu in halides too weakly against divalent Cu and the metal, by 0.3 to 0.5 eV for each Cu atom in our tests against measurement. So it makes the real CuCl, CuBr and CuI unstable, and halides with less Cu too stable.", "r²SCAN+rVV10 puts Cu's and Ag's filled d levels too high, so such a compound's gap is typically 1 to 2 eV too narrow, and can close."], "caution": "Some of these results are doubtful; see the notes after them.", "values": {"refractive_index_at_long_wavelengths": 1.98, "electronic_permittivity": 3.91, "refractive_index_at_589_nm": 2.27, "refractive_index_at_589_nm_by_polarisation": {"across c": 2.31, "along c": 2.18}, "birefringence_at_long_wavelengths": 0.008, "birefringence_at_589_nm": 0.136, "abbe_number": null, "onset_of_direct_absorption_at_1_per_μm_eV": 1.86, "onset_above_band_gap_eV": 0.19, "onset_of_direct_absorption_at_10_per_μm_eV": 2.59, "direct_absorption_at_589_nm_per_μm": 2.9, "efficiency_of_an_ideal_solar_cell_0.5_μm_thick_by_direct_absorption_percent": 23.4}, "structure": {"cell": {"a": 7.081, "c": 9.374}, "sites": [["Rb", "1a", 0, 0, 0], ["Rb", "2d", "1/3", "2/3", 0.3972], ["Cu", "1b", 0, 0, 0.5], ["Hg", "2d", "1/3", "2/3", 0.81], ["Cl", "2d", "1/3", "2/3", 0.0664], ["Cl", "6i", 0.1564, 0.8436, 0.6659]], "relaxed_in": "r²SCAN+rVV10", "starting_structure": "a calculated one from the Alexandria database"}, "ground_state": {"method": "r²SCAN+rVV10", "program": "dft", "energy_above_hull_meV_per_atom": 72, "magnetic_order": "none"}, "notes_on_the_results": {"notes": ["Every transition is moved up by 1.08 eV, which makes the least direct gap 1.67 eV, as in HSE06. That is also its band gap.", "The transition across r²SCAN+rVV10's least direct gap, at Γ, is forbidden or nearly so: its Kane energy 2|p|²/m is under 0.01 eV. The first transition at that point whose mean Kane energy is 1 eV or more lies 1.06 eV higher.", "Some polarisation reaches 1 per μm at 1.82 eV, and at 2.09 eV all of them do, a spread of 0.26 eV. By axis, it is first reached at 1.82 eV across c and 2.09 eV along c.", "Up to 9 eV, the mean ε₂, smoothed by 0.1 eV, has 5 peaks, of which the lowest in energy and the most prominent are 4.2 at 2.9 eV, 3.4 at 3.4 eV, 1.7 at 6.1 eV and 2.0 at 8.1 eV.", "Light of 589 nm lies above the direct gap, so the index there is the real part of a complex one, which we haven't tested and which can change fast with the wavelength. The mean index rises by 0.3016 from 656 to 486 nm, for an Abbe number of 4.2, which doesn't count, since the crystal absorbs at or near those wavelengths.", "Sunlight (AM1.5G) offers 23.4 mA/cm² above the band gap of 1.67 eV, of which a film 500 nm thick on a mirror, with no reflection at its front, absorbs 18.6. With only the radiative loss of a perfect absorber with that gap, a film's efficiency would be 23.4%. That is as uncertain as the absorption near the edge.", "The shift exceeds the gap that it corrects, so the strength of the absorption near the edge is uncertain. If p, d or f levels of Hg form a band edge, spin–orbit coupling mixes them, which can brighten a weak or forbidden transition, though not one that parity forbids, and can shrink the spread between polarisations."]}, "run_times": {"this_property": ["HSE06 single point with band energies (14 atoms, 36 k-points, bands at 3 k-points): 44 s on 16 vCPUs (Intel Xeon).", "r²SCAN+rVV10 single point with independent-particle optics (14 atoms, 100 k-points, 143 bands, k·p interpolation between the k-points): 33 s on 4 vCPUs (AMD EPYC).", "r²SCAN+rVV10 single point with independent-particle optics (14 atoms, 100 k-points, 1 k-point for the optics, 23 empty bands): 19 s on 4 vCPUs (AMD EPYC).", "Together these used 15 vCPU-minutes."]}}